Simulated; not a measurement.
{"formula": "ZrCo6Zn5", "space_group": "Cmmm", "property": "Bader charges", "method": {"name": "r²SCAN, with Bader's analysis of the density", "program": "our DFT code", "known_error": "In our tests on over 100 crystals, our DFT code's and VASP's mean charges of an element differed by 0.01 e in the median, and by about 0.3 e at most, in perchlorates, where our DFT code's match a calculation with all the electrons."}, "notes": ["Sites are numbered by element in the order of the structure's list, and are given only where an element's atoms differ by 0.05 e or more.", "A Bader charge is not an oxidation state: in a salt it's usually smaller, and in an alloy it also counts how the atoms share the space.", "Our own script averages the atoms' charges, and gives any maximum of the density on a bond between two like atoms of a non-metal or metalloid to those atoms.", "Electrons between the atoms, as in an electride, count as an atom's unless the density has a maximum there.", "The remaining notes are on the crystal's structure and ground state.", "r²SCAN puts the magnetic metals Cr, Fe and Co too low in energy beside many of their compounds, so one that has been made can seem unstable, most of all where that element is among its competing phases.", "r²SCAN can give a metal moments that are too large, or that the real one lacks, and can choose the wrong order."], "values": {"mean_charges_e": {"Zr": 1.41, "Co": -0.27, "Zn": 0.04}, "charges_of_unlike_sites_e": {"Co1": -0.42, "Co2": -0.19, "Zn1": 0.04, "Zn2": 0.01, "Zn3": 0.07}, "mean_basin_volumes_Å3": {"Zr": 12.6, "Co": 13.1, "Zn": 12.2}}, "structure": {"cell": {"a": 4.169, "b": 12.508, "c": 5.832}, "sites": [["Zr", "2a", 0, 0, 0], ["Co", "4l", 0, 0.5, 0.2611], ["Co", "8n", 0, 0.1741, 0.2586], ["Zn", "2d", 0, 0, 0.5], ["Zn", "4i", 0, 0.3357, 0], ["Zn", "4j", 0, 0.3398, 0.5]], "relaxed_in": "r²SCAN", "starting_structure": "a guess, made by putting other elements into a known structure and scaling its cell"}, "ground_state": {"method": "r²SCAN", "program": "our DFT code", "energy_above_hull_meV_per_atom": 147, "magnetic_order": "antiferromagnetic"}, "run_times": {"this_property": ["Our DFT code, r²SCAN single point with Bader charges (24 atoms, 288 k-points, spin-polarised): 2.0 min on 16 vCPUs (AMD EPYC)."]}}